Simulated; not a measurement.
{"formula": "Ca2GaSn2", "space_group": "P4/mbm", "property": "Bader charges", "method": {"name": "r²SCAN, with Bader's analysis of the density", "program": "our DFT code", "known_error": "In our tests on over 100 crystals, our DFT code's and VASP's mean charges of an element differed by 0.01 e in the median, and by about 0.3 e at most, in perchlorates, where our DFT code's match a calculation with all the electrons."}, "notes": ["A Bader charge is not an oxidation state: in a salt it's usually smaller, and in an alloy it also counts how the atoms share the space.", "Our own script averages the atoms' charges, and gives any maximum of the density on a bond between two like atoms of a non-metal or metalloid to those atoms.", "Electrons between the atoms, as in an electride, count as an atom's unless the density has a maximum there.", "The values leave out spin–orbit coupling."], "structure": {"cell": {"a": 7.522, "c": 4.807}, "sites": [["Ca", "4g", 0.1695, 0.6695, 0], ["Ga", "2b", 0, 0, 0.5], ["Sn", "4h", 0.3622, 0.8622, 0.5]], "relaxed_in": "r²SCAN", "starting_structure": "a calculated one from the Alexandria database"}, "values": {"mean_charges_e": {"Ca": 1.35, "Ga": -0.51, "Sn": -1.09}, "mean_basin_volumes_Å3": {"Ca": 15.6, "Ga": 30.7, "Sn": 37.0}}, "ground_state": {"method": "r²SCAN", "program": "our DFT code", "energy_above_hull_meV_per_atom": 138, "magnetic_order": "none"}, "run_times": {"this_property": ["Our DFT code, r²SCAN single point with Bader charges (10 atoms, 320 k-points): 63 s on 4 vCPUs (Intel Xeon)."]}}